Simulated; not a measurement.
{"material": "an amorphous solid of 0.2% H, 33.2% N, 66.6% Si by atoms, at 2.9 g/cm³", "nominal_atomic_percent": {"H": 0.2, "N": 33.2, "Si": 66.6}, "how_its_cells_were_made": "Learned potentials (NEPs) cooled 6 melts of about 102 atoms (starting temperature 3100 to 3400 K) at 5.5 to 24 K/ps, at the stated density. Of several coolings of each, the amorphous one of lowest energy was annealed by the learned potential PET-MAD. The amorphous ones were 6 from NEP89. VASP, in r²SCAN+rVV10 without spin, then relaxed each glass's atoms at 0 K. Springs hindered gas molecules from forming while it was hot. The density is an input. So fast a quench leaves far more dangling bonds than a real film has, and the composition may really crystallise or unmix.", "cell": "Number 5 of 6. One cell's values scatter about the glass's.", "atoms_in_the_cell": {"N": 34, "Si": 68}, "structure": {"method": "A learned potential's quench, last relaxed in r²SCAN+rVV10 by our DFT code.", "cubic_cell_side_angstrom": 11.096, "positions_angstrom": {"N": [[7.41, 6.23, 9.98], [7.47, 9.91, 3.09], [4.19, 3.42, 6.4], [4.89, 10.43, 3.84], [7.4, 10.55, 7.75], [6.79, 2.33, 6.93], [8.11, 0.46, 10.09], [3.62, 8.87, 5.76], [5.56, 10.17, 1.07], [8.12, 7.83, 7.83], [9.65, 8.8, 1.79], [6.96, 8.97, 10.14], [6.02, 5.05, 0.7], [6.9, 6.2, 6.09], [3.02, 9.83, 11.02], [7.5, 0.75, 5.14], [7.22, 3.32, 10.07], [8.55, 4.87, 7.98], [9.7, 6.44, 6.04], [5.23, 7.09, 4.06], [4.69, 2.17, 8.73], [8.14, 7.42, 3.9], [3.76, 1.32, 0.22], [4.09, 6.14, 6.3], [4.71, 7.59, 0.4], [9.02, 9.63, 5.68], [5.43, 7.39, 8.35], [5.2, 10.85, 9.51], [5.81, 4.72, 8.15], [9.77, 2.71, 9.41], [6.45, 8.93, 5.7], [5.06, 0.13, 6.64], [7.14, 7.62, 1.37], [9.82, 0.01, 3.49]], "Si": [[9.64, 3.12, 4.9], [0.18, 2.96, 6.57], [1.98, 6.52, 3.79], [6.73, 0.63, 6.68], [10.69, 1.36, 8.39], [10.73, 9.61, 6.01], [10.07, 4.1, 8.26], [0.06, 0.64, 0.41], [4.58, 5.96, 1.0], [2.69, 8.97, 7.27], [5.0, 9.89, 5.5], [2.19, 1.19, 4.64], [2.89, 4.6, 0.0], [7.25, 4.74, 9.11], [4.41, 10.85, 11.04], [1.54, 10.41, 10.3], [8.12, 8.43, 2.5], [0.19, 2.77, 10.51], [6.71, 7.41, 4.86], [3.14, 4.75, 6.73], [1.6, 7.36, 1.47], [10.02, 4.88, 3.47], [8.41, 2.14, 10.39], [0.4, 5.6, 9.24], [6.07, 8.62, 0.49], [3.79, 7.27, 5.03], [10.58, 10.22, 2.19], [7.49, 2.54, 5.32], [6.57, 2.06, 2.07], [6.08, 10.8, 2.61], [1.13, 1.96, 2.65], [3.29, 3.88, 3.03], [1.66, 2.61, 8.68], [2.68, 5.41, 8.9], [5.02, 5.57, 3.2], [0.14, 6.17, 6.83], [6.0, 3.46, 3.82], [1.03, 4.3, 2.73], [1.61, 9.39, 2.61], [9.73, 6.92, 4.39], [6.97, 7.64, 9.11], [1.33, 4.8, 5.39], [8.8, 2.63, 1.48], [0.49, 8.28, 7.66], [10.05, 1.69, 3.15], [8.42, 10.62, 4.37], [5.41, 3.16, 7.56], [3.27, 1.65, 1.85], [4.36, 0.54, 8.2], [10.92, 8.8, 9.85], [10.39, 7.54, 0.75], [3.7, 7.53, 8.75], [6.89, 10.53, 9.41], [0.72, 0.55, 6.29], [8.36, 6.29, 7.0], [3.3, 10.87, 3.28], [5.96, 3.41, 0.21], [5.55, 6.13, 7.17], [3.97, 2.68, 4.86], [9.34, 5.02, 1.28], [2.13, 0.09, 8.13], [0.5, 4.77, 0.47], [0.54, 8.28, 4.35], [3.15, 8.11, 10.91], [7.78, 9.18, 6.8], [7.43, 6.07, 0.6], [9.74, 10.84, 9.85], [4.02, 2.7, 10.26]]}}, "density": {"method": "It's an input.", "g_per_cm3": 2.9}, "pressure": {"method": "The static pressure at that density, in r²SCAN+rVV10 by our DFT code.", "known_error": "It was within 1.5 GPa of VASP's in 19 films. It depends on the quench, and isn't a prediction of a deposited film's stress.", "gpa": 5.8}, "thermal_conductivity": {"method": "Calculated by the harmonic theory of Allen and Feldman, in r²SCAN+rVV10 without spin, by our plane-wave PAW DFT code. That relaxed the cell's atoms again at its volume, to 0.003 eV/Å, and found its force constants by perturbation theory, at 500 eV and the k-point (¼, ¼, ¼). They were interpolated to 4×4×4 wavevectors. The long-ranged forces of the Born charges are left out in this cell, where the filled and empty levels at that k-point, which may be a defect's, lie within 0.5 eV, and the levels there are smeared by 0.05 eV. A mode's diffusivity sums its couplings to the others by the heat flux, and we gave that sum's delta function a Gaussian's standard deviation of 1.4 meV, which is four spacings of the lower half of the modes. The modes have Bose–Einstein statistics, and the structure is frozen at every temperature. Anharmonicity, the long free paths of sound waves, any electrons' heat and a film's interfaces are left out.", "known_error": "It failed its check, and can read far too low. For 17 films of silicon nitride, silicon and carbon at room temperature, it gave a median 0.7 of the measured value, and 0.4 to 1.0 for eight in ten. It told them apart no better than one constant does. Hydrogenated silicon came out at a third of the measured value, and a bulk diamond-like carbon at under a tenth. Three carbon films read 0.8 to 1.5 at room temperature, and 0.4 to 0.9 at 100 K.", "cautions": ["Some of these results are doubtful; see the notes after them."], "at_300_k_w_per_m_k": 0.946, "along_x_y_and_z_at_300_k_w_per_m_k": [0.879, 0.985, 0.976], "by_temperature_w_per_m_k": {"100 K": 0.454, "150 K": 0.66, "200 K": 0.796, "250 K": 0.886, "300 K": 0.946, "400 K": 1.02, "500 K": 1.06, "600 K": 1.08}, "notes_on_the_results": {"cautions": ["In this cell, some interpolated modes away from Γ are imaginary, and are left out.", "In this cell, halving or doubling the Gaussian changes the value at 100 K by 11%."]}}, "run_times": ["r²SCAN+rVV10 relaxation, perturbation theory and Allen–Feldman sums in our DFT code (102 atoms): 574 s on 16 vCPUs (AMD EPYC)."]}